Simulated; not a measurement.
{"formula": "Ti2GeSi3", "space_group": "Pmmn", "property": "dilute substitutional solute", "of": {"solute": "Ga"}, "method": {"name": "r²SCAN supercell, relaxed in a fixed cell and corrected for its strain", "program": "dft", "known_error": "In pure non-magnetic metals, plain r²SCAN missed 22 measured heats of solution by 0.13 eV on average and up to 0.5, 32 changes of volume by 0.6 Å³ and up to 3.8, with transition metals' the worst, and 18 bindings with a vacancy by 0.07 eV and up to 0.2, and all three heats at saturation were 0.3 to 0.7 eV too high; no compound was checked."}, "notes": ["One atom of Ga took the place of one of Ge or Si or Ti in a supercell of 96 atoms that repeats every 10.1 Å, and the atoms were relaxed in the fixed cell. Each of six unlike sites was calculated.", "No site between the atoms was calculated. Each relaxation kept its starting symmetry, so a lower form with less would have been missed. Zero-point motion and the entropy of vibrations are left out.", "An element's sites are numbered in the order in which the structure lists them."], "values": {"replaces": "Ge", "heat_of_solution_from_its_element_eV": -0.25, "chemical_potential_of_the_replaced_atom_for_that_heat_from_its_element_eV": 0.0, "heat_of_solution_at_saturation_eV": -0.25, "change_of_volume_Å3_per_solute_atom": -0.3}, "structure": {"origin_choice": 2, "cell": {"a": 3.553, "b": 3.582, "c": 13.816}, "sites": [["Ti", "2a", 0.25, 0.25, 0.1443], ["Ti", "2b", 0.25, 0.75, 0.3567], ["Ge", "2a", 0.25, 0.25, 0.8074], ["Si", "2a", 0.25, 0.25, 0.4999], ["Si", "2b", 0.25, 0.75, 0], ["Si", "2b", 0.25, 0.75, 0.6856]], "relaxed_in": "r²SCAN", "starting_structure": "an ordered model of a disordered alloy, made by putting other elements into a structure from the Materials Project or the Crystallography Open Database and relaxing it with the learned potential PET-OMat"}, "ground_state": {"method": "r²SCAN", "program": "dft", "energy_above_hull_meV_per_atom": 38, "magnetic_order": "none"}, "notes_on_the_results": {"notes": ["Its heat of solution on Ge is −0.25 eV, counted from α-Ga (space group Cmce), so dissolving it gives off heat. That is for the growth of the host that favours the solute most, with a chemical potential, counted from the element at 0 K, of 0.00 eV for Ge, in equilibrium with solid TiSi₂ from the Materials Project and solid TiSi from the Materials Project. It would be −0.24 eV on Si3, −0.11 eV on Si1, −0.05 eV on Si2, 3.10 eV on Ti1 and 3.14 eV on Ti2, in the growth that favours each. None of the compounds of Ga that were calculated would form first in that growth, so the heat at saturation is the same. With little or no cost even then, it may dissolve far beyond the dilute limit, or form a compound that isn't listed. The host lies 38 meV per atom above its competing phases, which set the chemical potentials. Its own atoms' are on average that much higher, and one element's may be several times that, which would shift the heats.", "Relaxing moves the nearest atoms: 2 Si by 0.07 Å inwards on average; 6 Ti by 0.02 Å outwards on average. By the cell's stress and the host's bulk modulus, each atom of Ga would shrink the crystal by 0.3 Å³, or 2% of a mean atom's volume. No moment was put on the solute."]}, "run_times": {"this_property": ["Choice of a supercell: 3 s on 16 vCPUs (AMD EPYC).", "r²SCAN single point, 15 runs: from 12 s (12 atoms, 864 k-points) to 3.3 min (96 atoms, 108 k-points) on 16 vCPUs (AMD EPYC), summing to 29 min.", "r²SCAN relaxation in a fixed cell, 12 runs (96 atoms, 16 k-points): from 62 s (4 steps) to 1.7 min (5 steps) on 16 vCPUs (AMD EPYC), summing to 16 min.", "Together these used 12 vCPU-hours.", "Its runs, timed or not, include those on the perfect crystal, but not any shared ones behind its elements' energies and its competing phases."]}}